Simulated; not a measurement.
{"material": "amorphous Ti₀.₇Nb₀.₃O₁.₈₄N₀.₂ on GaN", "family": "amorphous insulators on GaN and silicon carbide", "design": {"channel": "GaN", "host": "Ti", "guest": "Nb", "share": 0.3, "nitrogen": 0.1}, "what": "one cell of amorphous Ti₀.₇Nb₀.₃O₁.₈₄N₀.₂", "formula": "Nb10Ti23N6O62", "method": "Quenched from the melt with the learned potential PET-MAD, which also gave the vibrations, and relaxed with its cell in r²SCAN (our DFT code). The gap with vibrations is from one snapshot, so its difference from the gap at rest is noisy. A gap is at Γ. It passes over one filled level for every 20 anions, and up to as many empty ones that are spread over fewer than ten atoms. The optical permittivity is from r²SCAN in VASP.", "check_against_measurements": {"summary": "Barriers for holes were compared with 18 photoemission values from three groups, mostly of simple oxides on GaN. A change of insulator within one group's values was 0.63 eV off, against 1.03 eV for predicting no change, but among the metal oxides alone it was hardly better than predicting no change. Barriers for electrons failed the same check (1.6 eV off, no better than no change), and oxynitrides, the interface's own dipole and the other properties are unchecked.", "properties": {"barrier for holes": {"bar": "missed, with an error in a change of 0.63 eV, where 0.5 was allowed and predicting no change gives 1.03", "least_change_taken_as_resolved": "0.65 eV"}}, "failed": {"barrier for electrons": "an error in a change of 1.63 eV, against a bar of 0.50 and 1.60 for predicting no change"}}, "known_limit": "Against 12 measured cases on GaN and SiC, ten of this method's conduction edges were within about 0.8 eV, as often high as low. MgO's was about 3 eV too low, and that of an oxide of Al and Ti 1.5 eV too high. So a change in the barrier for electrons between insulators was no better than predicting none.", "caveats": ["By our own rule, a cell is partly crystallised if its cations' strongest Bragg peak is over half a perfect crystal's. Glassy ones have 0.15 to 0.4 of it, and some lie between.", "The hybrid's gaps of these glasses can miss those of real films by about 2 eV either way. Silica's is 9.9 eV against a measured 8.9 (Afanas'ev and Stesmans, 2000), and MgO's barriers on GaN are 2.3 eV for holes and 0.1 for electrons, against a measured 1.2 and 2.8 (Supardan and colleagues, 2019)."], "quench_ps": 14.7, "partly_crystallised": false, "density_g_cm3": 3.788, "optical_permittivity_zz": 5.052, "gap_ev": {"r2scan": 2.713, "hse06": 3.718, "dielectric_dependent_pbe0": 4.031, "dielectric_dependent_pbe0_with_vibrations": 3.998}, "cations": {"Nb": {"anions_around": 6.1, "median_bond_angstrom": 2.019}, "Ti": {"anions_around": 5.522, "median_bond_angstrom": 1.938}}, "largest_force_left_ev_angstrom": 0.027, "structure_from_learned_potential": {"lattice_angstrom": [[11.228, 0.0, 0.0], [0.0, 11.228, 0.0], [0.0, 0.0, 11.228]], "sites_fractional": [["Nb", 0.6144, 0.4892, 0.9779], ["Ti", 0.8778, 0.4372, 0.8557], ["Ti", 0.4912, 0.2628, 0.7759], ["O", 0.4645, 0.9386, 0.5945], ["Ti", 0.3815, 0.5872, 0.0947], ["O", 0.0609, 0.2693, 0.802], ["O", 0.6984, 0.6618, 0.2878], ["Ti", 0.119, 0.4354, 0.4006], ["O", 0.5923, 0.3421, 0.8975], ["O", 0.0074, 0.313, 0.138], ["O", 0.9621, 0.5149, 0.7391], ["Ti", 0.0441, 0.2553, 0.9641], ["O", 0.3635, 0.2802, 0.8657], ["O", 0.3453, 0.2282, 0.2601], ["N", 0.1577, 0.8287, 0.3603], ["Ti", 0.1032, 0.463, 0.1144], ["O", 0.0598, 0.8154, 0.1538], ["Ti", 0.3098, 0.4382, 0.6119], ["Nb", 0.3102, 0.0337, 0.6421], ["Nb", 0.601, 0.9796, 0.7194], ["O", 0.2313, 0.8686, 0.622], ["O", 0.1313, 0.4122, 0.5722], ["O", 0.5999, 0.1751, 0.1885], ["O", 0.1912, 0.3205, 0.025], ["O", 0.2967, 0.0358, 0.4479], ["O", 0.8435, 0.1136, 0.7395], ["O", 0.3737, 0.1168, 0.046], ["O", 0.2048, 0.4393, 0.2462], ["Nb", 0.1669, 0.8436, 0.7912], ["O", 0.2488, 0.9776, 0.1642], ["O", 0.0801, 0.6968, 0.9054], ["Ti", 0.3434, 0.278, 0.0229], ["Nb", 0.1924, 0.7308, 0.5078], ["O", 0.1256, 0.241, 0.3758], ["O", 0.9773, 0.399, 0.3543], ["N", 0.2349, 0.189, 0.6016], ["Nb", 0.3083, 0.8688, 0.2694], ["Nb", 0.859, 0.9962, 0.2626], ["O", 0.3062, 0.7386, 0.1472], ["Ti", 0.4643, 0.1069, 0.227], ["O", 0.7846, 0.3454, 0.7531], ["N", 0.8878, 0.9886, 0.5154], ["Ti", 0.268, 0.1921, 0.4258], ["O", 0.8199, 0.1798, 0.2938], ["O", 0.8182, 0.9884, 0.1166], ["O", 0.022, 0.78, 0.5248], ["O", 0.4363, 0.5596, 0.2484], ["Ti", 0.3759, 0.3983, 0.2848], ["Ti", 0.0338, 0.7396, 0.3008], ["O", 0.5126, 0.6752, 0.6829], ["O", 0.888, 0.8227, 0.3099], ["N", 0.4933, 0.6137, 0.9669], ["O", 0.444, 0.1194, 0.7061], ["O", 0.0094, 0.078, 0.2579], ["Ti", 0.8252, 0.128, 0.5752], ["O", 0.2426, 0.4681, 0.7652], ["O", 0.3505, 0.7612, 0.4315], ["Ti", 0.7318, 0.7836, 0.3869], ["Ti", 0.4783, 0.681, 0.5218], ["O", 0.6237, 0.1278, 0.8162], ["O", 0.0992, 0.106, 0.99], ["O", 0.1359, 0.6758, 0.6829], ["O", 0.4088, 0.4083, 0.0956], ["N", 0.4613, 0.9465, 0.2869], ["O", 0.5144, 0.8782, 0.8306], ["O", 0.3187, 0.5894, 0.5604], ["O", 0.8717, 0.2777, 0.9494], ["Ti", 0.7681, 0.2116, 0.8366], ["O", 0.4512, 0.3709, 0.6624], ["Nb", 0.8951, 0.856, 0.6104], ["Nb", 0.11, 0.5625, 0.8008], ["O", 0.555, 0.5626, 0.4563], ["Ti", 0.4625, 0.7244, 0.8266], ["N", 0.2438, 0.0043, 0.8051], ["Ti", 0.6199, 0.5209, 0.3062], ["O", 0.3113, 0.3739, 0.4415], ["O", 0.7954, 0.7424, 0.5274], ["O", 0.7195, 0.2364, 0.4992], ["Ti", 0.1459, 0.7242, 0.0601], ["O", 0.9622, 0.2204, 0.559], ["O", 0.1123, 0.6048, 0.4059], ["Ti", 0.2361, 0.0236, 0.9902], ["O", 0.5778, 0.8009, 0.4563], ["O", 0.6563, 0.04, 0.5673], ["O", 0.6419, 0.4755, 0.1327], ["O", 0.0478, 0.6035, 0.168], ["O", 0.1932, 0.8666, 0.9719], ["O", 0.7634, 0.5363, 0.9141], ["O", 0.5242, 0.139, 0.3928], ["Nb", 0.666, 0.2536, 0.3455], ["O", 0.0096, 0.8769, 0.747], ["O", 0.7022, 0.9521, 0.3496], ["Ti", 0.0891, 0.2654, 0.6407], ["O", 0.0247, 0.4574, 0.9491], ["O", 0.5253, 0.3636, 0.3283], ["O", 0.3069, 0.7316, 0.8229], ["Ti", 0.9813, 0.2379, 0.2804], ["O", 0.7384, 0.8898, 0.7197], ["O", 0.7333, 0.4101, 0.3354], ["Ti", 0.5507, 0.9747, 0.4423], ["O", 0.2276, 0.5605, 0.0328]]}, "structure_after_r2scan": {"lattice_angstrom": [[11.297, 0.375, 0.146], [0.375, 11.354, -0.029], [0.146, -0.029, 10.63]], "sites_fractional": [["Nb", 0.6078, 0.4904, 0.9772], ["Ti", 0.8746, 0.4618, 0.8416], ["Ti", 0.4915, 0.2569, 0.775], ["O", 0.4667, 0.938, 0.5878], ["Ti", 0.3561, 0.598, 0.0911], ["O", 0.0484, 0.2857, 0.7879], ["O", 0.7624, 0.6091, 0.3108], ["Ti", 0.1306, 0.4369, 0.3964], ["O", 0.6041, 0.351, 0.8728], ["O", 0.9821, 0.3098, 0.1412], ["O", 0.976, 0.5482, 0.7507], ["Ti", 0.0315, 0.27, 0.9683], ["O", 0.3733, 0.2897, 0.8825], ["O", 0.3509, 0.2341, 0.2368], ["N", 0.1634, 0.8218, 0.3762], ["Ti", 0.0713, 0.4604, 0.1439], ["O", 0.0374, 0.8501, 0.1824], ["Ti", 0.3044, 0.4292, 0.6152], ["Nb", 0.3119, 0.0293, 0.641], ["Nb", 0.6048, 0.9888, 0.7168], ["O", 0.2303, 0.8751, 0.6219], ["O", 0.1226, 0.4019, 0.5733], ["O", 0.6018, 0.148, 0.1783], ["O", 0.1752, 0.3333, 0.0262], ["O", 0.2845, 0.0276, 0.4195], ["O", 0.8534, 0.1471, 0.7087], ["O", 0.3719, 0.1163, 0.0369], ["O", 0.21, 0.4384, 0.234], ["Nb", 0.1634, 0.8473, 0.8022], ["O", 0.2471, 0.9911, 0.1701], ["O", 0.068, 0.7239, 0.9186], ["Ti", 0.3282, 0.2837, 0.0465], ["Nb", 0.2112, 0.7227, 0.5278], ["O", 0.1223, 0.25, 0.3586], ["O", 0.9966, 0.4447, 0.3133], ["N", 0.2215, 0.1784, 0.5903], ["Nb", 0.3016, 0.8864, 0.2855], ["Nb", 0.8758, 0.9666, 0.2605], ["O", 0.2871, 0.749, 0.1484], ["Ti", 0.4626, 0.0909, 0.2026], ["O", 0.7989, 0.3821, 0.722], ["N", 0.8983, 0.9759, 0.5103], ["Ti", 0.2628, 0.1884, 0.4045], ["O", 0.7991, 0.1285, 0.3416], ["O", 0.8223, 0.9745, 0.1134], ["O", 0.024, 0.7539, 0.5312], ["O", 0.4009, 0.5641, 0.2589], ["Ti", 0.3896, 0.4093, 0.2802], ["Ti", 0.041, 0.7309, 0.3391], ["O", 0.5208, 0.6705, 0.6842], ["O", 0.8879, 0.7969, 0.3245], ["N", 0.488, 0.6187, 0.9751], ["O", 0.441, 0.1165, 0.7107], ["O", 0.9935, 0.0927, 0.2549], ["Ti", 0.8212, 0.125, 0.5409], ["O", 0.2371, 0.4685, 0.7727], ["O", 0.3611, 0.7553, 0.4414], ["Ti", 0.7433, 0.7503, 0.3977], ["Ti", 0.4892, 0.6565, 0.5175], ["O", 0.6343, 0.1413, 0.7981], ["O", 0.0911, 0.1233, 0.9862], ["O", 0.1596, 0.6848, 0.7089], ["O", 0.4129, 0.4135, 0.0909], ["N", 0.4667, 0.9335, 0.2709], ["O", 0.5307, 0.8843, 0.833], ["O", 0.3345, 0.5764, 0.565], ["O", 0.8579, 0.3021, 0.9325], ["Ti", 0.7648, 0.25, 0.8068], ["O", 0.4455, 0.3587, 0.6508], ["Nb", 0.8978, 0.8557, 0.6219], ["Nb", 0.1156, 0.569, 0.8424], ["O", 0.5826, 0.5399, 0.4525], ["Ti", 0.4748, 0.7365, 0.834], ["N", 0.2498, 0.0077, 0.8086], ["Ti", 0.6811, 0.4799, 0.3131], ["O", 0.3078, 0.3652, 0.4361], ["O", 0.7948, 0.7385, 0.5529], ["O", 0.6779, 0.2345, 0.5217], ["Ti", 0.1241, 0.7517, 0.0827], ["O", 0.9455, 0.2291, 0.4994], ["O", 0.144, 0.5971, 0.4198], ["Ti", 0.2306, 0.0354, 0.9884], ["O", 0.5802, 0.7769, 0.4451], ["O", 0.66, 0.0226, 0.5497], ["O", 0.6507, 0.4747, 0.1388], ["O", 0.0541, 0.6275, 0.1837], ["O", 0.1689, 0.8899, 0.9831], ["O", 0.7441, 0.5507, 0.9056], ["O", 0.503, 0.1243, 0.3882], ["Nb", 0.6417, 0.2177, 0.3547], ["O", 0.0121, 0.8951, 0.7502], ["O", 0.7068, 0.9165, 0.3378], ["Ti", 0.0702, 0.259, 0.6211], ["O", 0.0078, 0.4744, 0.9672], ["O", 0.5441, 0.3606, 0.32], ["O", 0.3221, 0.7596, 0.8409], ["Ti", 0.9483, 0.2377, 0.305], ["O", 0.7541, 0.9104, 0.7334], ["O", 0.7753, 0.3446, 0.319], ["Ti", 0.5596, 0.9455, 0.4247], ["O", 0.2158, 0.573, 0.0119]]}, "run_times": ["r²SCAN and HSE06 on the channel's crystal in our DFT code (4 atoms): 11 s on 16 vCPUs (Intel Xeon).", "melt, quench and vibrations of the glass with PET-MAD, 6 runs (101 atoms): 1,855 to 2,249 s each on 4 vCPUs (AMD EPYC).", "r²SCAN relaxation of the glass in our DFT code, 6 runs (101 atoms): 320 to 1,122 s each on 16 vCPUs (Intel Xeon).", "levels of the glass in our DFT code, once with HSE06 and twice with dielectric-dependent PBE0, 6 runs (101 atoms): 328 to 439 s each on 16 vCPUs (Intel Xeon).", "melt and quench of the insulator on the channel with PET-MAD, 10 runs (289 atoms): 892 to 1,860 s each on 16 vCPUs (AMD EPYC, Intel Xeon).", "r²SCAN relaxation of the stack in our DFT code, 10 runs (379 atoms): 463 to 1,381 s each on 16 vCPUs (Intel Xeon)."]}